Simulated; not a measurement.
{"formula": "CsNaNpTe3", "space_group": "P2_1/m", "property": "magnetic ground state among collinear orders", "method": {"name": "r²SCAN+rVV10", "program": "dft", "known_error": "On compounds of Ce, Yb and the actinides in our tests, it told rightly whether a magnet has a net moment or is an antiferromagnet in 29 of 41, and gave moments to 30 of 43 that have no magnetic order."}, "notes": ["The moments are spins alone, and a site's is that within a sphere whose radius is about 0.4 of its atom's shortest bond.", "A label such as Te2 counts that element's sites, in the structure's order.", "The values with spin–orbit coupling rest on a further run, with no atom moved and the spins started along c. All the others leave it out. A small change in an actinide's spin doesn't show that the coupling matters little.", "A partly filled 5f shell has several states in r²SCAN, and a calculation can end in one that is up to 0.1 eV per atom above the lowest, with another gap and another ranking of the magnetic orders.", "The moments on neptunium are the spins alone, without the orbital moment, which opposes the spin and is usually as large or larger. The real moments on neptunium, and their order, may be quite different, or they may vanish.", "With moments on an open 5f shell, the gap in r²SCAN+rVV10 was typically one to two thirds of HSE06's in our tests, both without spin–orbit coupling, which may narrow them."], "caution": "Some of these results are doubtful; see the notes after them.", "structure": {"cell": {"a": 9.654, "b": 4.668, "c": 11.012, "beta": 108.1}, "sites": [["Cs", "2e", 0.2337, 0.25, 0.2717], ["Na", "2e", 0.0712, 0.25, 0.6025], ["Np", "2e", 0.6818, 0.25, 0.1453], ["Te", "2e", 0.1199, 0.25, 0.8842], ["Te", "2e", 0.532, 0.25, 0.8554], ["Te", "2e", 0.749, 0.25, 0.431]], "relaxed_in": "r²SCAN+rVV10", "starting_structure": "a calculated one from the Alexandria database"}, "values": {"magnetic_order": "antiferromagnetic", "kind_of_order_is_decided_in_this_method": false, "net_moment_μB_per_formula_unit": 0.0, "site_moments_μB": {"Np": [3.29, -3.29], "Te2": [0.05, -0.05], "Te3": [0.06, -0.06]}, "with_spin_orbit": {"sizes_of_spin_moments_μB": {"Np": 3.11}}, "without_it_on_the_same_k_points": {"sizes_of_spin_moments_μB": {"Np": 3.29}}, "list_of_orders": [{"order": "spins opposed in none of the Np–Np pairs at 4.50 Å, all at 8.21 Å and all at 8.55 Å", "energy_meV_per_magnetic_atom": -147}, {"order": "the ground state's order (spins opposed in half of the Np–Np pairs at 4.50 Å, half at 8.21 Å and half at 8.55 Å)", "energy_meV_per_magnetic_atom": -142}, {"order": "spins opposed in all of the Np–Np pairs at 4.50 Å, all at 8.21 Å and none at 8.55 Å", "energy_meV_per_magnetic_atom": -2.9}, {"order": "spins opposed in all of the Np–Np pairs at 4.50 Å, all at 8.21 Å and all at 8.55 Å", "energy_meV_per_magnetic_atom": -2.7}, {"order": "parallel spins", "energy_meV_per_magnetic_atom": 0}]}, "ground_state": {"method": "r²SCAN+rVV10", "program": "dft", "energy_above_hull_meV_per_atom": 98}, "notes_on_the_results": {"notes": ["By their coarse meshes of k-points, the list's energies can be several meV off.", "The magnetic order is undecided, since the states that were compared may fill their orbitals differently. The values are for the one that ends lowest. Spins are opposed in half of the Np–Np pairs at 4.59 Å and in all at 4.67 Å. The spins form alternating (012) layers, 3.5 Å apart.", "This is the lowest state, but for one that is told of below, found from nine collinear starts. The list's distances and energies, per Np, are from rougher runs with fewer k-points, on the structure relaxed from parallel spins. With the two compared states relaxed and with the full k-points, this state lies 10.5 meV per Np below parallel spins. The order that is lowest in the list ends 8.2 meV per Np above this one. The list leaves out further states, from −2.1 up. In the list, the states at −147 and 0 are metals.", "An earlier run with moments ended about 22 meV per atom below the ground state that is given, in a state of the electrons that the final runs didn't find again. So the crystal's energy is probably too high by about that, and the differences between its magnetic orders are in doubt.", "The list's differences are far larger than the final runs', so its states probably have other fillings of the orbitals, and those differences aren't couplings of the spins.", "The ground state's band edges weren't searched for again with spin–orbit coupling, so its gap with that may be too wide."]}}